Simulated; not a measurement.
{"formula": "Ca2Cu4Ga3Ge", "space_group": "P-4m2", "property": "Bader charges", "method": {"name": "r²SCAN, with Bader's analysis of the density", "program": "our DFT code", "known_error": "In our tests on over 100 crystals, our DFT code's and VASP's mean charges of an element differed by 0.01 e in the median, and by about 0.3 e at most, in perchlorates, where our DFT code's match a calculation with all the electrons."}, "notes": ["Sites are numbered by element in the order of the structure's list, and are given only where an element's atoms differ by 0.05 e or more.", "A Bader charge is not an oxidation state: in a salt it's usually smaller, and in an alloy it also counts how the atoms share the space.", "Our own script averages the atoms' charges, and gives any maximum of the density on a bond between two like atoms of a non-metal or metalloid to those atoms.", "Electrons between the atoms, as in an electride, count as an atom's unless the density has a maximum there."], "values": {"mean_charges_e": {"Ca": 1.41, "Cu": -0.46, "Ga": -0.18, "Ge": -0.43}, "charges_of_unlike_sites_e": {"Cu1": -0.42, "Cu2": -0.41, "Cu3": -0.51, "Ga1": -0.04, "Ga2": -0.25}, "mean_basin_volumes_Å3": {"Ca": 13.8, "Cu": 17.2, "Ga": 18.9, "Ge": 20.8}}, "structure": {"cell": {"a": 4.166, "c": 10.037}, "sites": [["Ca", "2g", 0, 0.5, 0.2492], ["Cu", "1a", 0, 0, 0], ["Cu", "1b", 0.5, 0.5, 0], ["Cu", "2g", 0, 0.5, 0.6342], ["Ga", "1c", 0.5, 0.5, 0.5], ["Ga", "2g", 0, 0.5, 0.8768], ["Ge", "1d", 0, 0, 0.5]], "relaxed_in": "r²SCAN", "starting_structure": "a calculated one from the Alexandria database"}, "ground_state": {"method": "r²SCAN", "program": "our DFT code", "energy_above_hull_meV_per_atom": 52, "magnetic_order": "none"}, "run_times": {"this_property": ["Our DFT code, r²SCAN single point with Bader charges (10 atoms, 486 k-points): 36 s on 4 vCPUs (AMD EPYC)."]}}